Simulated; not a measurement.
{"formula": "CsNaLaCl5", "space_group": "C2/c", "property": "electric field gradients and quadrupole couplings", "method": {"name": "r²SCAN+rVV10", "program": "dft", "known_error": "In our tests on 74 crystals, 83 quadrupole couplings of various elements lay typically 10% from the measured ones, and within 25% four times in five, though small ones can be far off."}, "notes": ["The gradients are for atoms at rest. Vzz is the tensor's principal value of largest size. A coupling is the size of eQVzz/h, for the isotope's tabulated quadrupole moment Q (Stone, IAEA, INDC(NDS)-0833, 2021). A site's number counts its element's sites in the structure's order.", "The remaining notes are on the crystal's structure and ground state.", "The gap of a halide in r²SCAN+rVV10 is typically 25 to 35% too narrow, by our tests."], "caution": "Some of these results are doubtful; see the notes after them.", "structure": {"cell": {"a": 8.777, "b": 13.032, "c": 10.219, "beta": 106.81}, "sites": [["Cs", "4e", 0, 0.3504, 0.25], ["Na", "4e", 0, 0.6762, 0.25], ["La", "4a", 0, 0, 0], ["Cl", "4e", 0, 0.087, 0.25], ["Cl", "8f", 0.1046, 0.1937, 0.5972], ["Cl", "8f", 0.1843, 0.4395, 0.9535]], "relaxed_in": "r²SCAN+rVV10", "starting_structure": "a calculated one from the Alexandria database"}, "values": {"sites": {"Cs": {"Vzz_1e21_V_per_m2": 6.0, "asymmetry": 0.89, "isotope": "133Cs", "quadrupole_coupling_size_MHz": 0.498, "highest_NQR_line_MHz": 0.098}, "Na": {"Vzz_1e21_V_per_m2": 0.71, "asymmetry": 0.49, "isotope": "23Na", "quadrupole_coupling_size_MHz": 1.78, "highest_NQR_line_MHz": 0.928}, "La": {"Vzz_1e21_V_per_m2": 6.82, "asymmetry": 0.45, "isotope": "139La", "quadrupole_coupling_size_MHz": 34.0, "highest_NQR_line_MHz": 7.13}, "Cl1": {"Vzz_1e21_V_per_m2": 2.93, "asymmetry": 0.67, "Vzz_axis": "at 24° to its shortest bond (to La)", "isotope": "35Cl", "quadrupole_coupling_size_MHz": 5.79, "highest_NQR_line_MHz": 3.1}, "Cl2": {"Vzz_1e21_V_per_m2": 2.64, "asymmetry": 0.33, "Vzz_axis": "towards a neighbouring La", "isotope": "35Cl", "quadrupole_coupling_size_MHz": 5.22, "highest_NQR_line_MHz": 2.66}, "Cl3": {"Vzz_1e21_V_per_m2": 2.33, "asymmetry": 0.79, "Vzz_axis": "at 29° to its shortest bond (to Na)", "isotope": "35Cl", "quadrupole_coupling_size_MHz": 4.6, "highest_NQR_line_MHz": 2.53}}}, "ground_state": {"method": "r²SCAN+rVV10", "program": "dft", "energy_above_hull_meV_per_atom": 99, "magnetic_order": "none"}, "notes_on_the_results": {"notes": ["By Löwdin's projections, Cl1's p orbital along the axis of Vzz holds 1.75 electrons, and the two across it 1.85 each on average; Cl2's p orbital along the axis of Vzz holds 1.81 electrons, and the two across it 1.87 each on average; Cl3's p orbital along the axis of Vzz holds 1.81 electrons, and the two across it 1.87 each on average. These counts move charge from anions to cations, so they compare only between sites with like neighbours, and to about 0.03 electron. In our tests an imbalance of under 0.2 electron followed the gradient poorly.", "Where the asymmetry is near 1, Vzz's sign and axis say little."]}, "run_times": {"this_property": ["r²SCAN+rVV10 single point with electric field gradients (16 atoms, 84 k-points): 13 s on 16 vCPUs (Intel Xeon).", "r²SCAN+rVV10 single point (16 atoms, 84 k-points): 21 s on 16 vCPUs (Intel Xeon).", "Together these used 9.1 vCPU-minutes."]}}